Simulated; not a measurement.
{"formula": "NiVO3", "space_group": "P-1", "property": "surface energy and band edges", "of": {"face": "(0 0 1)", "termination": "Ni, with 3 O at 0.96 Å beneath it as cut"}, "method": {"name": "r²SCAN+U (U = 2.4 eV on Ni and 1 eV on V) on a slab, with HSE06 for the band edges that are marked so", "program": "dft", "known_error": "Magnets with a gap are untested, and on ten faces of other crystals ionisation energies were on average 0.8 eV too low in r²SCAN and 0.4 eV off in HSE06, and up to 1.7 and 1.1 too low. No slab in those tests had a U."}, "notes": ["The slab was started in the crystal's magnetic order, and no other was tried at the face.", "The moments are sizes, for each element's outermost atoms, however deep those lie. Each is within a sphere whose radius is about 0.4 of its atom's shortest bond, so a change in that bond at the face changes the value by that alone.", "The cut breaks 28.0 Ni–O (2.06 to 2.14 Å) bonds per nm², for the two new faces together.", "In the slab's middle, the orbitals that have a U started from the crystal's own filling. Near its faces they went on from a thinner slab's, which had started from that too. The free atoms were slightly shaken. The outer ions' other fillings weren't searched, and one may lie lower.", "The slab is bare and stoichiometric. A learned potential (PET-OMat) chose its cut and starting positions, from which r²SCAN+U relaxed it, with its middle held. A reconstruction may have been missed.", "The remaining notes are on the crystal's structure and ground state.", "In our tests on oxides, the gap in r²SCAN with a U missed measured ones by 0.5 eV on average, and was about as often too wide as too narrow.", "r²SCAN+U can choose the wrong magnetic order, or give one to a crystal that really has none."], "caution": "Some of these results are doubtful; see the notes after them.", "values": {"surface_energy_J_per_m2": 1.16, "ionisation_energy_eV": 4.46, "electron_affinity_eV": 3.29, "ionisation_energy_hse06_eV": 5.36, "electron_affinity_hse06_eV": 2.69, "gap_at_face_eV": 1.17, "tensile_surface_stress_averaged_over_directions_N_per_m": -1.1, "outer_atoms_move_out_from_slab_middle_A": {"Ni": -0.48}, "moment_within_spheres_of_topmost_atoms_μB": {"Ni": 1.53, "V": 0.72}, "their_moment_within_spheres_in_the_crystal_μB": {"Ni": 1.65, "V": 0.76}}, "structure": {"cell": {"a": 4.896, "b": 4.982, "c": 5.366, "alpha": 62.64, "beta": 64.54, "gamma": 61.33}, "sites": [["Ni", "2i", 0.1519, 0.148, 0.0522], ["V", "2i", 0.3571, 0.3385, 0.4433], ["O", "2i", 0.0723, 0.4438, 0.2618], ["O", "2i", 0.265, 0.9367, 0.7364], ["O", "2i", 0.4596, 0.7284, 0.2599]], "relaxed_in": "r²SCAN+U (U = 2.4 eV on Ni and 1 eV on V)", "starting_structure": "a calculated one from the Materials Project", "slab": {"atoms": 100, "thickness_A": 23.0, "surface_cell": {"a": 5.04, "b": 8.5, "gamma": 91.1}}}, "ground_state": {"method": "r²SCAN+U", "program": "dft", "energy_above_hull_meV_per_atom": 12, "magnetic_order": "antiferromagnetic"}, "notes_on_the_results": {"notes": ["In HSE06 the crystal and the slab may have their open shells in different states, so its band edges are less sure.", "The remaining notes are on the crystal's structure and ground state.", "The crystal's relaxation began in space group P1 with 10 atoms in the primitive cell, and ended within 0.03 Å of the higher symmetry of space group P-1."]}, "run_times": {"this_property": ["The learned potential PET-OMat, first guess at the structure, which DFT may not use (20 atoms): 10 s on 4 vCPUs (AMD EPYC).", "The learned potential PET-OMat, screening and relaxations of candidate slabs, 4 runs: from 65 s (at most 96 atoms, 1 face) to 5.3 min (at most 200 atoms, 6 faces) on 16 vCPUs (AMD EPYC), summing to 11 min.", "r²SCAN+U relaxation in a fixed cell, 10 runs (spin-polarised): from 21 s (20 atoms, 81 k-points, 6 steps) to 26 min (120 atoms, 9 k-points, cell with vacuum, 8 steps) on 16 vCPUs, summing to 48 min.", "r²SCAN+U single point, 13 runs (spin-polarised): from 15 s (20 atoms, 81 k-points) to 3.1 min (120 atoms, 16 k-points, cell with vacuum) on 16 vCPUs, summing to 15 min.", "r²SCAN+U single point with band energies, 4 runs (spin-polarised): from 11 s (20 atoms, 48 k-points, bands at 1 k-point) to 21 min (120 atoms, 16 k-points, bands at 20 k-points, cell with vacuum) on 16 vCPUs, summing to 33 min.", "HSE06 single point with band energies (20 atoms, 48 k-points, bands at 6 k-points, spin-polarised): 37 s on 16 vCPUs (AMD EPYC).", "HSE06 single point, with its SCF unconverged (80 atoms, 4 k-points, spin-polarised, cell with vacuum): 21 min on 32 vCPUs (Intel Xeon).", "HSE06 single point, with its SCF unconverged, 2 runs (60 atoms, 6 k-points, spin-polarised, cell with vacuum): 16 to 28 min each on 16 vCPUs (Intel Xeon).", "HSE06 single point (80 atoms, 4 k-points, spin-polarised, cell with vacuum): 78 min on 32 vCPUs (Intel Xeon).", "HSE06 single point (60 atoms, 6 k-points, spin-polarised, cell with vacuum): 84 min on 16 vCPUs (AMD EPYC).", "HSE06 single point, unfinished (60 atoms, 6 k-points, spin-polarised, cell with vacuum): 10 h on 16 vCPUs (Intel Xeon).", "Together these used 275 vCPU-hours.", "These runs were for 3 cuts of its faces together."]}}